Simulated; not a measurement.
{"formula": "CsNbV2O8", "space_group": "P2_1/m", "property": "refractive index and optical absorption", "method": {"name": "r²SCAN by independent particles, moved to HSE06's gap, without excitons, local fields, phonons or spin–orbit coupling", "program": "dft", "known_error": "In our tests on 54 crystals with direct gaps over 1.2 eV, it missed the refractive index measured below the gap by 3% on average, while Abbe numbers were about a quarter too high, and absorption near the edge was often only half the measured."}, "notes": ["The onsets share the error of HSE06's gap. In our tests on 35 oxides of early transition metals to which it gave over 4 eV, HSE06's gap was always wider than the measured one, mostly an edge of absorption, by 1.0 eV on average.", "The remaining notes are on the crystal's structure and ground state.", "In a chromate or an alkali metal's vanadate, the gap in r²SCAN can be too wide, as four were by 15 to 23% in our tests."], "values": {"refractive_index_at_long_wavelengths": 2.01, "electronic_permittivity": 4.03, "refractive_index_at_589_nm": 2.08, "refractive_index_at_589_nm_by_polarisation": {"at 42° from a": 2.05, "along b": 2.08, "at 26° from c": 2.11}, "birefringence_at_long_wavelengths": 0.052, "birefringence_at_589_nm": 0.054, "abbe_number": 18, "onset_of_direct_absorption_at_1_per_μm_eV": 4.08, "onset_above_band_gap_eV": 0.07, "onset_of_direct_absorption_at_10_per_μm_eV": 4.36, "direct_absorption_at_589_nm_per_μm": 0, "efficiency_of_an_ideal_solar_cell_0.5_μm_thick_by_direct_absorption_percent": 0.0}, "structure": {"cell": {"a": 9.089, "b": 5.639, "c": 16.676, "beta": 105.87}, "sites": [["Cs", "2e", 0.0836, 0.25, 0.1193], ["Cs", "2e", 0.8979, 0.25, 0.3906], ["Nb", "2e", 0.4229, 0.25, 0.3466], ["Nb", "2e", 0.5599, 0.25, 0.1512], ["V", "2e", 0.1868, 0.25, 0.7932], ["V", "2e", 0.3476, 0.25, 0.5549], ["V", "2e", 0.6682, 0.25, 0.9601], ["V", "2e", 0.8213, 0.25, 0.6602], ["O", "2e", 0.0245, 0.25, 0.7047], ["O", "2e", 0.1312, 0.25, 0.8766], ["O", "2e", 0.1656, 0.25, 0.5462], ["O", "2e", 0.3784, 0.25, 0.4583], ["O", "2e", 0.4582, 0.25, 0.2383], ["O", "2e", 0.6786, 0.25, 0.0643], ["O", "2e", 0.7918, 0.25, 0.561], ["O", "2e", 0.8409, 0.25, 0.9503], ["O", "4f", 0.2554, 0.0056, 0.3096], ["O", "4f", 0.2908, 0.5055, 0.789], ["O", "4f", 0.4261, 0.0041, 0.0886], ["O", "4f", 0.4268, 0.5017, 0.6128]], "relaxed_in": "r²SCAN", "starting_structure": "a calculated one from the Materials Project"}, "ground_state": {"method": "r²SCAN", "program": "dft", "energy_above_hull_meV_per_atom": 0, "magnetic_order": "none"}, "notes_on_the_results": {"notes": ["Every transition is moved up by 1.03 eV, which makes the least direct gap 4.03 eV, as in HSE06. That is also its band gap, to within 0.02 eV.", "The transition across r²SCAN's least direct gap, at Γ, is forbidden or nearly so: its Kane energy 2|p|²/m is under 0.01 eV. The first transition at that point whose mean Kane energy is 1 eV or more lies 0.38 eV higher.", "Some polarisation reaches 1 per μm at 4.07 eV, and at 4.17 eV all of them do, a spread of 0.10 eV. The first polarisation lies along b and the last at 52° from a, 90° apart.", "Up to 11 eV, the mean ε₂, smoothed by 0.1 eV, has a peak of 6.0 at 5.6 eV."]}, "run_times": {"this_property": ["HSE06 single point with band energies (48 atoms, 12 k-points, bands at 9 k-points): 60 s on 32 vCPUs (AMD EPYC).", "r²SCAN single point with independent-particle optics (48 atoms, 24 k-points, 12-point k-mesh for the optics, 416 bands, k·p interpolation between the k-points): 98 s on 16 vCPUs (AMD EPYC).", "r²SCAN single point with independent-particle optics (48 atoms, 24 k-points, 1 k-point for the optics, 141 empty bands): 58 s on 16 vCPUs (AMD EPYC).", "Together these used 74 vCPU-minutes."]}}